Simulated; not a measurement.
{"formula": "BaPdF5", "space_group": "C2/c", "property": "effective masses", "method": {"name": "r²SCAN without spin–orbit coupling or phonons, as the bare bands' conductivity masses, averaged over each edge's carriers at 300 K", "program": "The DFT code and BoltzTraP2 26.3.1", "known_error": "We have no test on magnets, whose masses depend strongly on the functional."}, "notes": ["A carrier's mass is the harmonic mean over directions.", "The distance to the next band is the least at one k-point, among the states within 0.1 eV of the edge.", "The moments are held in their order, which a real crystal may have lost at 300 K. Another order, even of nearly the same energy, can halve or double a heavy mass.", "Values are capped at 50 mₑ. A heavier mass is only rough, and the interpolation's noise can make it far too light.", "Coordinates of k are in the reciprocal axes of the conventional cell.", "The remaining notes are on the crystal's structure and ground state.", "r²SCAN can choose the wrong magnetic order, or give one to a crystal that really has none."], "caution": "Some of these results are doubtful; see the notes after them.", "values": {"electron_mass_mₑ": 0.93, "electron_masses_by_direction_mₑ": {"along c": 0.32, "along b": 26, "normal to the bc plane": 50}, "electron_density_of_states_mass_mₑ": 4.7, "effective_density_of_conduction_states_at_300_K_per_cm3": 2.5e+20, "conduction_bottom_at": "zone-boundary point k = (1, 0, −0.5)", "distance_to_the_next_conduction_band_of_its_spin_eV": 0.47, "hole_mass_mₑ": 0.66, "hole_masses_by_direction_mₑ": {"along c": 0.22, "along b": 38, "normal to the bc plane": "over 50"}, "hole_density_of_states_mass_mₑ": 6.9, "effective_density_of_valence_states_at_300_K_per_cm3": 4.6e+20, "valence_top_at": "zone-boundary point k = (0.5, 0.5, −0.5)", "distance_to_the_next_valence_band_of_its_spin_eV": 0.66}, "structure": {"cell": {"a": 8.853, "b": 5.747, "c": 8.896, "beta": 114.31}, "sites": [["Ba", "4e", 0, 0.4901, 0.25], ["Pd", "4a", 0, 0, 0], ["F", "4e", 0, 0.9824, 0.25], ["F", "8f", 0.1242, 0.2919, 0.5508], ["F", "8f", 0.1924, 0.194, 0.1148]], "relaxed_in": "r²SCAN", "starting_structure": "a calculated one from the Alexandria database"}, "ground_state": {"method": "r²SCAN", "program": "dft", "energy_above_hull_meV_per_atom": 15, "magnetic_order": "antiferromagnetic"}, "notes_on_the_results": {"notes": ["Holes, whose edge lies at the zone-boundary point k = (0.5, 0.5, −0.5): 0.22 mₑ along c, 37.9 along b and 130 normal to the bc plane, with a harmonic mean of 0.66. Their density-of-states mass, with all bands and valleys, is 6.90 mₑ. At the edge's own wavevector, the next band of its spin lies 0.77 eV lower. Among the states within 0.1 eV of the edge, that vertical distance falls to about 0.66 eV.", "The gap of these bands, 1.21 eV, is well under HSE06's, 2.94, so a light band's mass is probably too light.", "The remaining notes are on the crystal's structure and ground state.", "Another structure of this formula, one built by analogy with a form of HgPdF₅, in space group P-1, lies 13 meV per atom below the crystal.", "Without a U, the gap in r²SCAN of a compound with moments on an open d shell can be several times too narrow."]}, "run_times": {"this_property": ["r²SCAN single point with band energies, 6 runs (14 atoms, 192 k-points, spin-polarised): from 20 s (bands at 1 k-point) to 50 s (bands at 320 k-points) on 16 vCPUs (AMD EPYC), summing to 3.9 min.", "BoltzTraP2, band interpolation and Boltzmann transport (14 atoms, 4 bands, 687 irreducible k-points): 13 s on 4 vCPUs (AMD EPYC).", "Together these used 63 vCPU-minutes."]}}